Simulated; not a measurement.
{"formula": "BaNiF4", "space_group": "Cmc2_1", "property": "relaxed structure and ground state", "method": {"name": "B3LYP", "program": "dft", "in_general": "The crystal is relaxed with density functional theory in a plane-wave PAW code, using B3LYP, a hybrid functional that was fitted to molecules, with a fifth of exact exchange, with spin. DFT starts from a learned potential's guess (PET-MAD or PET-OMat) where that lies near the starting structure, and from the starting structure too where the guess goes far. A few collinear magnetic orders are tried wherever a moment survives, and the relaxation keeps the starting symmetry unless such an order lowers it. All this is at 0 K, for perfectly ordered crystals, without zero-point energy, spin–orbit coupling, a Hubbard U or long-range dispersion forces. Here r²SCAN relaxes each crystal first and searches its magnetic orders. B3LYP then relaxes it again on a coarser k-mesh, and its energy is corrected to the usual mesh by the change that r²SCAN shows between the two. In HSE06, where we tested it, that leaves an error of about 2 meV per atom in an insulator, and up to 20 in a metal. Where both functionals give a crystal no moments and a gap of over 0.15 eV, and r²SCAN shows that the coarser mesh displaces its structure, that is corrected in the same way.", "caveats": ["Elemental Ni's magnetic order and energy are in doubt, since its d orbitals have several states. In our tests in HSE06, a ferromagnet of lower symmetry lay 0.05 eV per atom below the cubic one that was compared."]}, "notes": ["Elemental Ni's magnetic order and energy are in doubt, since its d orbitals have several states. In our tests in HSE06, a ferromagnet of lower symmetry lay 0.05 eV per atom below the cubic one that was compared."], "values": {"volume_Å3_per_atom": 15.28, "density_g_per_cm3": 4.93, "formation_energy_eV_per_atom": -3.362, "band_gap_eV": 5.9, "least_direct_gap_eV": 5.9, "magnetic_order": "antiferromagnetic", "net_spin_moment_μB_per_formula_unit": 0.0, "largest_atomic_spin_moment_μB": 1.73}, "structure": {"cell": {"a": 4.184, "b": 14.847, "c": 5.905}, "sites": [["Ba", "4a", 0, 0.1486, 0], ["Ni", "4a", 0, 0.4145, 0.0429], ["F", "4a", 0, 0.0807, 0.553], ["F", "4a", 0, 0.3029, 0.2332], ["F", "4a", 0, 0.3381, 0.7691], ["F", "4a", 0, 0.4723, 0.3606]], "relaxed_in": "B3LYP", "starting_structure": "a measured one from the Crystallography Open Database", "before_relaxation": {"space_group": "Cmc2_1", "cell": {"a": 4.159, "b": 14.492, "c": 5.808}, "sites": [["Ba", "4a", 0, 0.1458, 0], ["Ni", "4a", 0, 0.4122, 0.0363], ["F", "4a", 0, 0.0798, 0.5411], ["F", "4a", 0, 0.302, 0.2384], ["F", "4a", 0, 0.3329, 0.7665], ["F", "4a", 0, 0.4757, 0.3497]]}}, "measured": ["Measured at an unlisted temperature: a = 4.159 Å, b = 14.492 Å and c = 5.808 Å (Kim et al., Journal of the American Chemical Society, 2010; COD 4103705). The relaxed volume is 4.8% larger. In the measured cell, the relaxed fractional coordinates put every atom within 0.08 Å of its measured place."], "notes_on_the_results": {"notes": ["Relaxed BaNiF₄: space group Cmc2_1, 12 atoms in the primitive cell, 15.28 Å³ per atom, 4.93 g/cm³", "Neighbours: Ba has 11 F at 2.63 to 3.42 Å [2 more F at 3.97 Å]. Ni has 6 F at 1.97 to 2.09 Å [NiF₆ octahedron, angles 80 to 98°]. F1 has 2 Ni at 2.09 Å (175° apart) and 3 Ba (1 at 2.82 and 2 at 3.42 Å). F2 has 1 Ni at 2.00 Å and 3 Ba (1 at 2.67 and 2 at 2.72 Å). F3 has 1 Ni at 1.97 Å and 3 Ba (2 at 2.63 and 1 at 3.13 Å). F4 has 2 Ni at 2.00 and 2.06 Å (147° apart) and 2 Ba at 2.88 Å. The shortest Ba–Ni distance is 3.54 Å and Ni–Ni 3.89 Å.", "Formation energy: −3.362 eV per atom, from bcc Ba (space group Im-3m), ferromagnetic fcc Ni (space group Fm-3m) and F₂ molecules.", "Magnetism: antiferromagnetic, with no net moment. Spins are opposed in all of the Ni–Ni pairs at 3.89 Å and in all at 4.18 Å. The spins form alternating (112) layers, 2.4 Å apart. The pairs that F bridges at over 140° are Ni–F–Ni at 3.89 Å (147°) and 4.18 Å (175°), all opposed. The moments within atomic spheres, whose radii are about 0.4 of each atom's shortest bond and so grow with it, are Ni ±1.73, F2 ±0.04, F3 ±0.04 μB. r²SCAN searched the magnetic orders from nine collinear starts, and its best with opposed spins was then relaxed in B3LYP, as were parallel spins. In B3LYP it lies 31 meV per Ni below them. In r²SCAN itself, the best order with opposed spins lies 49 meV per Ni below parallel spins.", "r²SCAN had relaxed the crystal to 14.46 Å³ per atom.", "Band gap (B3LYP): 5.90 eV, direct. That is in the zone of the magnetic cell, which is twice as large as the crystal's primitive cell and folds its bands. On this structure r²SCAN's gap is 3.27 eV, and direct."]}, "run_times": {"this_calculation": ["r²SCAN single point, 15 runs: from 9 s (12 atoms, 36 k-points, spin-polarised, light settings) to 2.0 min (12 atoms, 200 k-points, spin-polarised) on 4 vCPUs, summing to 8.0 min.", "r²SCAN single point, 3 runs (24 atoms, spin-polarised): from 9 s (18 k-points, light settings) to 64 s (120 k-points) on 16 vCPUs, summing to 98 s.", "r²SCAN relaxation (12 atoms, 48 k-points, spin-polarised, 6 steps): 25 s on 4 vCPUs (AMD EPYC).", "r²SCAN relaxation (24 atoms, 24 k-points, spin-polarised, 5 steps): 12 s on 16 vCPUs (Intel Xeon).", "B3LYP single point, 2 runs (spin-polarised): 54 s (24 atoms, 18 k-points) and 63 s (12 atoms, 36 k-points) on 16 vCPUs.", "PBEsol+U single point, 2 runs (spin-polarised): 9 s (24 atoms, 8 k-points) and 9 s (12 atoms, 36 k-points) on 4 vCPUs (AMD EPYC).", "B3LYP single point, 2 runs (spin-polarised): 49 s (12 atoms, 36 k-points) and 5.5 min (24 atoms, 18 k-points) on 16 vCPUs.", "B3LYP relaxation, 2 runs (spin-polarised, 7 steps): 1.8 min (24 atoms, 18 k-points) and 2.1 min (12 atoms, 36 k-points) on 16 vCPUs.", "r²SCAN single point with band energies, 2 runs (24 atoms, 120 k-points, spin-polarised): 34 s (bands at 25 k-points) and 3.2 min (bands at 85 k-points) on 16 vCPUs.", "B3LYP single point with band energies (24 atoms, 18 k-points, bands at 3 k-points, spin-polarised): 64 s on 16 vCPUs (AMD EPYC).", "Together these used 5.6 vCPU-hours."]}}